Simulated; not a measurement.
{"formula": "CsNb(PO4)2", "space_group": "C2/m", "property": "lattice thermal conductivity", "of": {"temperature_K": 600}, "method": {"name": "the phonons' Boltzmann equation by relaxation times, with three-phonon and isotope scattering, and wave-like tunnelling between branches, on forces from r²SCAN", "program": "The DFT code and phono3py 4.13, with our own scripts for the force constants", "known_error": "In our tests near 300 K, some in PBEsol, crystals that were too anharmonic for this method or had imaginary modes came out at 0.3 to 4 times the measured value."}, "notes": ["An element's sites are numbered in the order in which the structure lists them.", "Wavevectors q are in the reciprocal axes of the conventional cell.", "The remaining notes are on the crystal's structure and ground state.", "In a wide-gap oxide of Ti, V, Nb, Ta, Mo or W, the gap in r²SCAN is typically 0 to 15% below the measured edge of absorption, by our tests."], "caution": "Some of these results are doubtful; see the notes after them.", "values": {"conductivity_W_per_m_K": null}, "structure": {"cell": {"a": 8.737, "b": 5.26, "c": 8.863, "beta": 93.48}, "sites": [["Cs", "2a", 0, 0, 0], ["Nb", "2c", 0, 0, 0.5], ["P", "4i", 0.3569, 0, 0.6924], ["O", "4i", 0.2114, 0, 0.5811], ["O", "4i", 0.322, 0, 0.8535], ["O", "8j", 0.0482, 0.264, 0.3517]], "relaxed_in": "r²SCAN", "starting_structure": "a measured one from the Crystallography Open Database"}, "ground_state": {"method": "r²SCAN", "program": "dft", "energy_above_hull_meV_per_atom": 0, "magnetic_order": "none"}, "notes_on_the_results": {"notes": ["The conductivity isn't settled, since the fitted force constants give imaginary phonons, among them one of 22i cm⁻¹ at q = (2/3, 0, 1/3) (in the Brillouin zone of C2/m), with 95% of its kinetic energy on O (79% on O3 and 14% on O2), so the crystal may be unstable at 0 K in this method, though the error from the fit or the k-points can be as large in a soft mode.", "With the imaginary modes simply left out, phono3py gives 0.98 W/(m K) at 600 K, as a mean over directions, with principal values from 0.65 to 1.2. That is by relaxation times and tunnelling, and without four-phonon scattering. It may be far off, and counts as no value. In our test in DFT, five real crystals with modes of up to 110i cm⁻¹ came out at 0.3 to 1.9 times their measured conductivities.", "Its harmonic spectrum, by frozen waves, leaves it unsettled whether any mode is imaginary. The lowest came out at 15i cm⁻¹ at q = (1/2, 0, −1/4)."]}, "run_times": {"this_property": ["Drawing of randomly displaced supercells: 2 s on 4 vCPUs (AMD EPYC).", "r²SCAN single point, 72 runs: from 11 s (36 atoms, 6 k-points) to 29 s (60 atoms, 4 k-points) on 4 vCPUs (AMD EPYC), summing to 25 min.", "r²SCAN single point, 50 runs: from 9 s (48 atoms, 2×2×2 k-mesh) to 15 s (60 atoms, 6 k-points) on 16 vCPUs (AMD EPYC), summing to 9.2 min.", "r²SCAN DFPT permittivity and Born charges with their ground state (12 atoms, 50 k-points, further k-points of its own for the field's response): 13 s on 16 vCPUs (AMD EPYC).", "phono3py, harmonic phonons, after a fit of force constants to given forces (12 atoms, 770 q-points): 1.8 min on 16 vCPUs (AMD EPYC).", "phono3py, phonon Boltzmann transport by relaxation times with three-phonon scattering, after a fit of force constants to given forces (12 atoms, 770 q-points): 6.0 min on 16 vCPUs (AMD EPYC).", "Together these used 6.2 vCPU-hours."]}}